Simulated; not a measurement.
{"formula": "AgInGa11", "space_group": "C2/m", "property": "orbital make-up of the electronic states", "method": {"name": "r²SCAN, with Löwdin's projections of the states", "program": "our DFT code", "known_error": "In our tests on 61 crystals, our DFT code and VASP agreed within 0.05 eV on a centre and 1 point on a share nine times in ten, but another choice of orbitals often changes a share by 10 to 60% of itself, and typically moves a centre by 0.1 eV, or by 0.3 for an early metal's d and 0.7 for a metal's p."}, "notes": ["Our DFT code projects the states on free atoms' orbitals, made orthogonal by Löwdin's method, and our own script averages over energy, so counts and shares are approximate.", "A shell's centre is the mean energy of the middle 80% of its filled states, over all its element's atoms, and its marks are the means around their 10% and 90% points. Its count includes its share of the bonds, so a formally empty shell has one too.", "Energies are from the Fermi level, and states are counted down to −12 eV, or −17 for In 5s, In 5p, Ga 4s and Ga 4p. A shell may have gaps between its marks, so its centre is a mean and needn't be a level. Weight in a distant band can pull a mark far out, and the centre too.", "Densities of states are of both spins, and are converged to about 5%, except beside narrow peaks and in dips. Those at the Fermi level are averaged over about 0.1 eV, so beside a steep edge they take in its tail.", "The rest of the states lies in shells that aren't named, such as most elements' outer s, or in no orbital, as between the atoms. Most metals' empty p shells aren't projected on, so their neighbours' counts and shares take in part of that weight.", "These states are calculated without spin–orbit coupling, which would split In 5p."], "caution": "The crystal's structure or ground state is in some doubt; see the notes after the results.", "values": {"filled_shells": {"Ag 4d": {"electrons_per_atom": 9.7, "centre_eV": -5.9, "lower_mark_eV": -6.9, "upper_mark_eV": -4.2}, "In 5s": {"electrons_per_atom": 1.4, "centre_eV": -3.84, "lower_mark_eV": -7.3, "upper_mark_eV": -0.8}, "In 5p": {"electrons_per_atom": 1.2, "centre_eV": -3.67, "lower_mark_eV": -9.2, "upper_mark_eV": -0.5}, "Ga 4s": {"electrons_per_atom": 1.2, "centre_eV": -5.55, "lower_mark_eV": -9.9, "upper_mark_eV": -1.2}, "Ga 4p": {"electrons_per_atom": 1.9, "centre_eV": -4.12, "lower_mark_eV": -9.0, "upper_mark_eV": -0.7}}, "states_at_the_fermi_level_per_eV_per_atom": 0.37, "mean_states_per_eV_per_atom_in_ranges_from_the_fermi_level": {"−1.5 to 0 eV": 0.37, "−0.3 to 0 eV": 0.37, "0 to 0.3 eV": 0.36, "0 to 1.5 eV": 0.37}, "shares_at_the_fermi_level_percent": {"Ga 4p": 63, "Ga 4s": 23, "In 5p": 5, "In 5s": 3, "Ag 4d": 1, "the rest": 4}, "states_at_the_fermi_level_per_eV_per_atom_of_its_element": {"Ag 4d": 0.065, "In 5s": 0.16, "In 5p": 0.26, "Ga 4s": 0.1, "Ga 4p": 0.28}}, "structure": {"cell": {"a": 5.224, "b": 12.261, "c": 8.032, "beta": 100.15}, "sites": [["Ag", "2a", 0, 0, 0], ["In", "2d", 0, 0.5, 0.5], ["Ga", "2b", 0, 0.5, 0], ["Ga", "4f", 0.25, 0.25, 0.5], ["Ga", "8j", 0.1538, 0.1111, 0.7339], ["Ga", "8j", 0.2053, 0.321, 0.8584]], "relaxed_in": "r²SCAN", "starting_structure": "a calculated one from the Alexandria database"}, "ground_state": {"method": "r²SCAN", "program": "our DFT code", "energy_above_hull_meV_per_atom": 162, "magnetic_order": "none"}, "notes_on_the_results": {"notes": ["Within 1.5 eV of the Fermi level the density of states, per eV and atom and averaged over about 0.1 eV, is highest (0.40) at −0.80 eV. Within 1.5 eV of the Fermi level it is lowest (0.35) at −0.50 eV.", "The remaining notes are on the crystal's structure and ground state.", "The crystal's relaxation moved far from the starting structure."]}, "run_times": {"this_property": ["Our DFT code, r²SCAN single point with density of states (13 atoms, 320 k-points, 1,764-point k-mesh for the density of states): 1.9 min on 16 vCPUs (Intel Xeon)."]}}